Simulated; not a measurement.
{"formula": "InAlSe3", "space_group": "P6_1", "property": "orbital make-up of the electronic states", "method": {"name": "r²SCAN+rVV10, with Löwdin's projections of the states", "program": "our DFT code", "known_error": "In our tests on 61 crystals, our DFT code and VASP agreed within 0.05 eV on a centre and 1 point on a share nine times in ten, but another choice of orbitals often changes a share by 10 to 60% of itself, and typically moves a centre by 0.1 eV, or by 0.3 for an early metal's d and 0.7 for a metal's p."}, "notes": ["Our DFT code projects the states on free atoms' orbitals, made orthogonal by Löwdin's method, and our own script averages over energy, so counts and shares are approximate.", "A shell's centre is the mean energy of the middle 80% of its filled states, over all its element's atoms, and its marks are the means around their 10% and 90% points. Its count includes its share of the bonds, so a formally empty shell has one too.", "Energies are from the valence-band top, and states are counted down to −17 eV. A shell may have gaps between its marks, so its centre is a mean and needn't be a level. Weight in a distant band can pull a mark far out, and the centre too.", "The shares of the highest filled and the lowest empty state are means over any states that are degenerate with them. Those within 0.3 eV can differ, since a flatter band nearby can outweigh that state.", "The rest of the states lies in shells that aren't named, such as most elements' outer s, or in no orbital, as between the atoms.", "These states are calculated without spin–orbit coupling, which would split In 5p and Se 4p.", "The remaining notes are on the crystal's structure and ground state.", "The gap in r²SCAN+rVV10 is typically 20 to 30% too narrow, by our tests."], "structure": {"cell": {"a": 7.008, "c": 18.724}, "sites": [["In", "6a", 0.0043, 0.3356, 0], ["Al", "6a", 0.0166, 0.3305, 0.6376], ["Se", "6a", 0.0129, 0.7193, 0.0093], ["Se", "6a", 0.0243, 0.6469, 0.3495], ["Se", "6a", 0.0455, 0.3678, 0.1519]], "relaxed_in": "r²SCAN+rVV10", "starting_structure": "a calculated one from the Materials Project"}, "values": {"filled_shells": {"In 5s": {"electrons_per_atom": 1.0, "centre_eV": -5.42, "lower_mark_eV": -10.9, "upper_mark_eV": -3.2}, "In 5p": {"electrons_per_atom": 1.5, "centre_eV": null, "lower_mark_eV": null, "upper_mark_eV": -1.2}, "Al 3p": {"electrons_per_atom": 1.7, "centre_eV": null, "lower_mark_eV": null, "upper_mark_eV": -1.4}, "Se 4p": {"electrons_per_atom": 4.6, "centre_eV": -2.04, "lower_mark_eV": -4.8, "upper_mark_eV": -0.4}}, "shares_within_0.3_eV_of_the_valence_band_top_percent": {"Se 4p": 95, "Al 3p": 1, "In 5p": 1, "the rest": 3}, "shares_within_0.3_eV_of_the_conduction_band_bottom_percent": {"In 5s": 42, "Se 4p": 36, "Al 3p": 9, "In 5p": 3, "the rest": 10}, "shares_of_the_highest_filled_state_percent": {"Se 4p": 96, "Al 3p": 1, "the rest": 2}, "shares_of_the_lowest_empty_state_percent": {"In 5s": 42, "Se 4p": 34, "Al 3p": 12, "In 5p": 1, "the rest": 11}}, "ground_state": {"method": "r²SCAN+rVV10", "program": "our DFT code", "energy_above_hull_meV_per_atom": 0, "magnetic_order": "none"}, "notes_on_the_results": {"notes": ["Part of In 5p lies far down, among the s bands, which pull its lower mark down to −12.5 eV, and can pull its centre too, which comes out at −4.87 eV, so neither is given as a value.", "Part of Al 3p lies far down, among the s bands, which pull its lower mark down to −12.6 eV, and can pull its centre too, which comes out at −5.50 eV, so neither is given as a value."]}, "run_times": {"this_property": ["Our DFT code, r²SCAN+rVV10 single point with density of states (30 atoms, 48 k-points, 243-point k-mesh for the density of states): 1.9 min on 16 vCPUs (AMD EPYC)."]}}